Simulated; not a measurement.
{"material": "amorphous CaGeO₃ on 4H-SiC", "family": "amorphous insulators on GaN and silicon carbide", "design": {"channel": "4H-SiC", "host": "Ca", "guest": "Ge", "share": 0.5, "nitrogen": 0}, "what": "one periodic stack of amorphous CaGeO₃ and 4H-SiC(0001), with two interfaces", "formula": "Ca21C120Ge21H24O75Si120", "method": "Quenched from the melt with the learned potential PET-MAD, and partly relaxed in r²SCAN with the channel's inner planes held. The barriers use this stack's line-up, HSE06 edges for the channel, and dielectric-dependent PBE0 edges for the vibrating glass. The channel is two mirrored halves, whose backs are capped with hydrogen and face each other across a gap.", "check_against_measurements": {"summary": "Barriers for holes were compared with 18 photoemission values from three groups, mostly of simple oxides on GaN. A change of insulator within one group's values was 0.63 eV off, against 1.03 eV for predicting no change, but among the metal oxides alone it was hardly better than predicting no change. Barriers for electrons failed the same check (1.6 eV off, no better than no change), and oxynitrides, the interface's own dipole and the other properties are unchecked.", "properties": {"barrier for holes": {"bar": "missed, with an error in a change of 0.63 eV, where 0.5 was allowed and predicting no change gives 1.03", "least_change_taken_as_resolved": "0.65 eV"}}, "failed": {"barrier for electrons": "an error in a change of 1.63 eV, against a bar of 0.50 and 1.60 for predicting no change"}}, "known_limit": "Against 12 measured cases on GaN and SiC, ten of this method's conduction edges were within about 0.8 eV, as often high as low. MgO's was about 3 eV too low, and that of an oxide of Al and Ti 1.5 eV too high. So a change in the barrier for electrons between insulators was no better than predicting none.", "caveats": ["By our own rule, a cell is partly crystallised if its cations' strongest Bragg peak is over half a perfect crystal's. Glassy ones have 0.15 to 0.4 of it, and some lie between.", "The hybrid's gaps of these glasses can miss those of real films by about 2 eV either way. Silica's is 9.9 eV against a measured 8.9 (Afanas'ev and Stesmans, 2000), and MgO's barriers on GaN are 2.3 eV for holes and 0.1 for electrons, against a measured 1.2 and 2.8 (Supardan and colleagues, 2019)."], "quench_ps": 13.8, "partly_crystallised": false, "strongest_bragg_peak_of_the_cations": 0.182, "barriers_ev": {"electrons": 0.184, "holes": 2.739}, "r2scan_gap_at_one_k_point_ev": 2.348, "largest_force_left_ev_angstrom": 0.081, "structure_from_learned_potential": {"lattice_angstrom": [[9.228, 5.328, 0.0], [-9.228, 5.328, 0.0], [0.0, 0.0, 47.979]], "sites_fractional": [["Si", 0.9997, 0.4994, 0.5731], ["Si", 0.1665, 0.8319, 0.5737], ["Si", 0.9989, 0.9982, 0.5693], ["Si", 0.1661, 0.3352, 0.567], ["Si", 0.3335, 0.6686, 0.5703], ["Si", 0.334, 0.1667, 0.5715], ["Si", 0.4922, 0.4941, 0.5702], ["Si", 0.6638, 0.8318, 0.5713], ["Si", 0.5035, 0.9972, 0.5713], ["Si", 0.6651, 0.335, 0.5743], ["Si", 0.8345, 0.6684, 0.5727], ["Si", 0.8358, 0.1673, 0.5715], ["C", 0.1663, 0.6671, 0.5585], ["C", 0.3348, 0.0001, 0.5596], ["C", 0.1675, 0.1661, 0.5573], ["C", 0.3319, 0.5016, 0.5568], ["C", 0.5001, 0.8322, 0.557], ["C", 0.4988, 0.3313, 0.5581], ["C", 0.6634, 0.6637, 0.5591], ["C", 0.8316, 0.999, 0.5581], ["C", 0.6691, 0.1688, 0.5597], ["C", 0.8319, 0.4998, 0.5595], ["C", 0.0011, 0.8334, 0.5583], ["C", 0.998, 0.3321, 0.5574], ["Si", 0.1662, 0.667, 0.5193], ["Si", 0.3334, 0.9998, 0.5195], ["Si", 0.1671, 0.1661, 0.5181], ["Si", 0.3333, 0.5008, 0.5179], ["Si", 0.4999, 0.8332, 0.5183], ["Si", 0.5004, 0.3328, 0.5189], ["Si", 0.6662, 0.6659, 0.5192], ["Si", 0.8325, 0.9997, 0.5187], ["Si", 0.6674, 0.1677, 0.5195], ["Si", 0.8328, 0.4999, 0.5198], ["Si", 0.0003, 0.8327, 0.519], ["Si", 0.9988, 0.3332, 0.5184], ["C", 0.1667, 0.5, 0.5057], ["C", 0.3333, 0.8333, 0.5057], ["C", 0.1667, 1.0, 0.5057], ["C", 0.3333, 0.3333, 0.5057], ["C", 0.5, 0.6667, 0.5057], ["C", 0.5, 0.1667, 0.5057], ["C", 0.6667, 0.5, 0.5057], ["C", 0.8333, 0.8333, 0.5057], ["C", 0.6667, 1.0, 0.5057], ["C", 0.8333, 0.3333, 0.5057], ["C", 0.0, 0.6667, 0.5057], ["C", 0.0, 0.1667, 0.5057], ["Si", 0.1667, 0.5, 0.4662], ["Si", 0.3333, 0.8333, 0.4662], ["Si", 0.1667, 1.0, 0.4662], ["Si", 0.3333, 0.3333, 0.4662], ["Si", 0.5, 0.6667, 0.4662], ["Si", 0.5, 0.1667, 0.4662], ["Si", 0.6667, 0.5, 0.4662], ["Si", 0.8333, 0.8333, 0.4662], ["Si", 0.6667, 1.0, 0.4662], ["Si", 0.8333, 0.3333, 0.4662], ["Si", 0.0, 0.6667, 0.4662], ["Si", 0.0, 0.1667, 0.4662], ["C", 0.1667, 0.6667, 0.4531], ["C", 0.3333, 0.0, 0.4531], ["C", 0.1667, 0.1667, 0.4531], ["C", 0.3333, 0.5, 0.4531], ["C", 0.5, 0.8333, 0.4531], ["C", 0.5, 0.3333, 0.4531], ["C", 0.6667, 0.6667, 0.4531], ["C", 0.8333, 0.0, 0.4531], ["C", 0.6667, 0.1667, 0.4531], ["C", 0.8333, 0.5, 0.4531], ["C", 0.0, 0.8333, 0.4531], ["C", 0.0, 0.3333, 0.4531], ["Si", 0.1667, 0.6667, 0.4137], ["Si", 0.3333, 0.0, 0.4137], ["Si", 0.1667, 0.1667, 0.4137], ["Si", 0.3333, 0.5, 0.4137], ["Si", 0.5, 0.8333, 0.4137], ["Si", 0.5, 0.3333, 0.4137], ["Si", 0.6667, 0.6667, 0.4137], ["Si", 0.8333, 0.0, 0.4137], ["Si", 0.6667, 0.1667, 0.4137], ["Si", 0.8333, 0.5, 0.4137], ["Si", 0.0, 0.8333, 0.4137], ["Si", 0.0, 0.3333, 0.4137], ["C", 1.0, 0.5, 0.4007], ["C", 0.1667, 0.8333, 0.4007], ["C", 0.0, 0.0, 0.4007], ["C", 0.1667, 0.3333, 0.4007], ["C", 0.3333, 0.6667, 0.4007], ["C", 0.3333, 0.1667, 0.4007], ["C", 0.5, 0.5, 0.4007], ["C", 0.6667, 0.8333, 0.4007], ["C", 0.5, 1.0, 0.4007], ["C", 0.6667, 0.3333, 0.4007], ["C", 0.8333, 0.6667, 0.4007], ["C", 0.8333, 0.1667, 0.4007], ["Si", 1.0, 0.5, 0.3613], ["Si", 0.1667, 0.8333, 0.3613], ["Si", 0.0, 0.0, 0.3613], ["Si", 0.1667, 0.3333, 0.3613], ["Si", 0.3333, 0.6667, 0.3613], ["Si", 0.3333, 0.1667, 0.3613], ["Si", 0.5, 0.5, 0.3613], ["Si", 0.6667, 0.8333, 0.3613], ["Si", 0.5, 1.0, 0.3613], ["Si", 0.6667, 0.3333, 0.3613], ["Si", 0.8333, 0.6667, 0.3613], ["Si", 0.8333, 0.1667, 0.3613], ["C", 0.1667, 0.6667, 0.3481], ["C", 0.3333, 0.0, 0.3481], ["C", 0.1667, 0.1667, 0.3481], ["C", 0.3333, 0.5, 0.3481], ["C", 0.5, 0.8333, 0.3481], ["C", 0.5, 0.3333, 0.3481], ["C", 0.6667, 0.6667, 0.3481], ["C", 0.8333, 0.0, 0.3481], ["C", 0.6667, 0.1667, 0.3481], ["C", 0.8333, 0.5, 0.3481], ["C", 0.0, 0.8333, 0.3481], ["C", 0.0, 0.3333, 0.3481], ["H", 0.1667, 0.6667, 0.3258], ["H", 0.3333, 0.0, 0.3258], ["H", 0.1667, 0.1667, 0.3258], ["H", 0.3333, 0.5, 0.3258], ["H", 0.5, 0.8333, 0.3258], ["H", 0.5, 0.3333, 0.3258], ["H", 0.6667, 0.6667, 0.3258], ["H", 0.8333, 0.0, 0.3258], ["H", 0.6667, 0.1667, 0.3258], ["H", 0.8333, 0.5, 0.3258], ["H", 0.0, 0.8333, 0.3258], ["H", 0.0, 0.3333, 0.3258], ["Si", 0.9961, 0.5061, 0.9982], ["Si", 0.1701, 0.8385, 0.0016], ["Si", 0.9994, 0.003, 0.0011], ["Si", 0.1655, 0.3333, 0.9989], ["Si", 0.3336, 0.6666, 0.001], ["Si", 0.3351, 0.1708, 0.9981], ["Si", 0.5007, 0.5001, 0.9979], ["Si", 0.6681, 0.8358, 0.0008], ["Si", 0.5033, 0.0053, 0.0014], ["Si", 0.6677, 0.3361, 0.9988], ["Si", 0.833, 0.6665, 0.999], ["Si", 0.8331, 0.1709, 0.001], ["C", 0.1662, 0.6677, 0.0129], ["C", 0.3361, 0.0048, 0.0135], ["C", 0.1671, 0.1679, 0.0129], ["C", 0.3339, 0.5007, 0.0123], ["C", 0.5005, 0.8347, 0.0132], ["C", 0.5004, 0.3354, 0.0125], ["C", 0.6673, 0.6685, 0.0123], ["C", 0.8329, 0.0026, 0.014], ["C", 0.6675, 0.1697, 0.0135], ["C", 0.8334, 0.5029, 0.013], ["C", 0.0003, 0.835, 0.0125], ["C", 0.0, 0.3395, 0.012], ["Si", 0.166, 0.666, 0.0525], ["Si", 0.334, 0.0016, 0.0526], ["Si", 0.1673, 0.1672, 0.0522], ["Si", 0.3336, 0.4998, 0.052], ["Si", 0.5001, 0.8333, 0.0528], ["Si", 0.4999, 0.3337, 0.0518], ["Si", 0.6666, 0.6663, 0.052], ["Si", 0.8332, 0.0005, 0.053], ["Si", 0.6666, 0.1675, 0.0526], ["Si", 0.8333, 0.5003, 0.0522], ["Si", 0.9999, 0.8334, 0.0524], ["Si", 0.0001, 0.335, 0.0519], ["C", 0.1667, 0.5, 0.0655], ["C", 0.3333, 0.8333, 0.0655], ["C", 0.1667, 1.0, 0.0655], ["C", 0.3333, 0.3333, 0.0655], ["C", 0.5, 0.6667, 0.0655], ["C", 0.5, 0.1667, 0.0655], ["C", 0.6667, 0.5, 0.0655], ["C", 0.8333, 0.8333, 0.0655], ["C", 0.6667, 1.0, 0.0655], ["C", 0.8333, 0.3333, 0.0655], ["C", 0.0, 0.6667, 0.0655], ["C", 0.0, 0.1667, 0.0655], ["Si", 0.1667, 0.5, 0.105], ["Si", 0.3333, 0.8333, 0.105], ["Si", 0.1667, 1.0, 0.105], ["Si", 0.3333, 0.3333, 0.105], ["Si", 0.5, 0.6667, 0.105], ["Si", 0.5, 0.1667, 0.105], ["Si", 0.6667, 0.5, 0.105], ["Si", 0.8333, 0.8333, 0.105], ["Si", 0.6667, 1.0, 0.105], ["Si", 0.8333, 0.3333, 0.105], ["Si", 0.0, 0.6667, 0.105], ["Si", 0.0, 0.1667, 0.105], ["C", 0.1667, 0.6667, 0.1181], ["C", 0.3333, 0.0, 0.1181], ["C", 0.1667, 0.1667, 0.1181], ["C", 0.3333, 0.5, 0.1181], ["C", 0.5, 0.8333, 0.1181], ["C", 0.5, 0.3333, 0.1181], ["C", 0.6667, 0.6667, 0.1181], ["C", 0.8333, 0.0, 0.1181], ["C", 0.6667, 0.1667, 0.1181], ["C", 0.8333, 0.5, 0.1181], ["C", 0.0, 0.8333, 0.1181], ["C", 0.0, 0.3333, 0.1181], ["Si", 0.1667, 0.6667, 0.1574], ["Si", 0.3333, 0.0, 0.1574], ["Si", 0.1667, 0.1667, 0.1574], ["Si", 0.3333, 0.5, 0.1574], ["Si", 0.5, 0.8333, 0.1574], ["Si", 0.5, 0.3333, 0.1574], ["Si", 0.6667, 0.6667, 0.1574], ["Si", 0.8333, 0.0, 0.1574], ["Si", 0.6667, 0.1667, 0.1574], ["Si", 0.8333, 0.5, 0.1574], ["Si", 0.0, 0.8333, 0.1574], ["Si", 0.0, 0.3333, 0.1574], ["C", 1.0, 0.5, 0.1704], ["C", 0.1667, 0.8333, 0.1704], ["C", 0.0, 0.0, 0.1704], ["C", 0.1667, 0.3333, 0.1704], ["C", 0.3333, 0.6667, 0.1704], ["C", 0.3333, 0.1667, 0.1704], ["C", 0.5, 0.5, 0.1704], ["C", 0.6667, 0.8333, 0.1704], ["C", 0.5, 1.0, 0.1704], ["C", 0.6667, 0.3333, 0.1704], ["C", 0.8333, 0.6667, 0.1704], ["C", 0.8333, 0.1667, 0.1704], ["Si", 1.0, 0.5, 0.2099], ["Si", 0.1667, 0.8333, 0.2099], ["Si", 0.0, 0.0, 0.2099], ["Si", 0.1667, 0.3333, 0.2099], ["Si", 0.3333, 0.6667, 0.2099], ["Si", 0.3333, 0.1667, 0.2099], ["Si", 0.5, 0.5, 0.2099], ["Si", 0.6667, 0.8333, 0.2099], ["Si", 0.5, 1.0, 0.2099], ["Si", 0.6667, 0.3333, 0.2099], ["Si", 0.8333, 0.6667, 0.2099], ["Si", 0.8333, 0.1667, 0.2099], ["C", 0.1667, 0.6667, 0.2231], ["C", 0.3333, 0.0, 0.2231], ["C", 0.1667, 0.1667, 0.2231], ["C", 0.3333, 0.5, 0.2231], ["C", 0.5, 0.8333, 0.2231], ["C", 0.5, 0.3333, 0.2231], ["C", 0.6667, 0.6667, 0.2231], ["C", 0.8333, 0.0, 0.2231], ["C", 0.6667, 0.1667, 0.2231], ["C", 0.8333, 0.5, 0.2231], ["C", 0.0, 0.8333, 0.2231], ["C", 0.0, 0.3333, 0.2231], ["H", 0.1667, 0.6667, 0.2454], ["H", 0.3333, 0.0, 0.2454], ["H", 0.1667, 0.1667, 0.2454], ["H", 0.3333, 0.5, 0.2454], ["H", 0.5, 0.8333, 0.2454], ["H", 0.5, 0.3333, 0.2454], ["H", 0.6667, 0.6667, 0.2454], ["H", 0.8333, 0.0, 0.2454], ["H", 0.6667, 0.1667, 0.2454], ["H", 0.8333, 0.5, 0.2454], ["H", 0.0, 0.8333, 0.2454], ["H", 0.0, 0.3333, 0.2454], ["O", 0.8581, 0.7053, 0.8009], ["O", 0.1367, 0.2054, 0.6458], ["O", 0.1246, 0.1109, 0.712], ["Ge", 0.099, 0.7319, 0.731], ["Ca", 0.9404, 0.1983, 0.884], ["Ge", 0.9327, 0.6038, 0.8131], ["O", 0.1886, 0.634, 0.7314], ["O", 0.9395, 0.9876, 0.8186], ["Ca", 0.1583, 0.6443, 0.6356], ["O", 0.0071, 0.4895, 0.6058], ["O", 0.8301, 0.8376, 0.8673], ["O", 0.6298, 0.3411, 0.7359], ["Ca", 0.3051, 0.8808, 0.7859], ["Ca", 0.9599, 0.9133, 0.7746], ["O", 0.8355, 0.4394, 0.7953], ["O", 0.505, 0.5039, 0.9643], ["O", 0.5158, 0.9825, 0.6049], ["Ge", 0.078, 0.1867, 0.8191], ["O", 0.6168, 0.681, 0.7668], ["O", 0.3342, 0.1715, 0.9644], ["O", 0.997, 0.2798, 0.8065], ["O", 0.145, 0.7795, 0.8728], ["O", 0.4585, 0.4692, 0.6041], ["O", 0.6799, 0.8497, 0.9655], ["Ca", 0.658, 0.5383, 0.6328], ["O", 0.7643, 0.1674, 0.7362], ["O", 0.2138, 0.032, 0.8999], ["Ca", 0.2955, 0.4138, 0.8707], ["Ca", 0.1794, 0.5196, 0.8066], ["Ca", 0.0034, 0.8462, 0.6365], ["O", 0.6443, 0.3303, 0.6079], ["O", 0.0005, 0.0118, 0.6041], ["O", 0.6257, 0.7746, 0.8264], ["Ge", 0.905, 0.5889, 0.9374], ["O", 0.1608, 0.3284, 0.9656], ["O", 0.8277, 0.1594, 0.9667], ["Ca", 0.1352, 0.4133, 0.7094], ["Ge", 0.5008, 0.8103, 0.6248], ["Ca", 0.7248, 0.5402, 0.7656], ["O", 0.414, 0.5159, 0.7037], ["O", 0.6772, 0.336, 0.9658], ["O", 0.9814, 0.0032, 0.9666], ["Ge", 0.2485, 0.0509, 0.7081], ["Ge", 0.5064, 0.2162, 0.759], ["Ca", 0.7606, 0.1982, 0.8041], ["O", 0.4031, 0.7351, 0.7879], ["O", 0.1118, 0.1793, 0.8547], ["O", 0.8505, 0.9537, 0.7313], ["O", 0.8324, 0.662, 0.965], ["O", 0.2893, 0.3852, 0.8175], ["O", 0.7037, 0.4887, 0.6765], ["O", 0.9058, 0.9146, 0.6711], ["O", 0.2221, 0.5191, 0.6664], ["Ge", 0.3954, 0.5488, 0.6685], ["Ge", 0.5838, 0.7796, 0.7914], ["O", 0.7457, 0.5242, 0.9174], ["O", 0.7108, 0.9665, 0.7798], ["Ge", 0.9442, 0.0254, 0.6984], ["O", 0.3175, 0.8282, 0.9187], ["O", 0.3708, 0.1216, 0.6809], ["O", 0.3353, 0.6813, 0.9656], ["O", 0.5242, 0.1046, 0.7827], ["Ge", 0.3036, 0.3291, 0.7834], ["Ge", 0.1767, 0.8587, 0.9067], ["O", 0.8572, 0.169, 0.6071], ["Ca", 0.6394, 0.6638, 0.9325], ["Ge", 0.8781, 0.5558, 0.688], ["Ge", 0.7075, 0.9835, 0.7427], ["Ca", 0.5141, 0.1328, 0.6375], ["O", 0.1931, 0.8661, 0.7044], ["O", 0.5342, 0.6875, 0.6492], ["O", 0.1219, 0.6968, 0.8117], ["O", 0.8957, 0.5586, 0.8509], ["Ge", 0.0097, 0.1675, 0.6195], ["Ge", 0.7919, 0.2243, 0.7004], ["Ge", 0.3428, 0.8449, 0.9545], ["O", 0.3279, 0.1746, 0.6071], ["O", 0.1667, 0.1425, 0.7905], ["O", 0.0003, 0.5224, 0.9067], ["Ca", 0.7119, 0.5916, 0.8727], ["O", 0.4209, 0.8618, 0.651], ["O", 0.4995, 0.9946, 0.9666], ["O", 0.3484, 0.6755, 0.6047], ["O", 0.9994, 0.6662, 0.6636], ["O", 0.1882, 0.8435, 0.9673], ["O", 0.4739, 0.3436, 0.7782], ["O", 0.1396, 0.5041, 0.8571], ["O", 0.1665, 0.3281, 0.6023], ["Ca", 0.4096, 0.6388, 0.7421], ["O", 0.9335, 0.1844, 0.6923], ["O", 0.8538, 0.0178, 0.9168], ["O", 0.6559, 0.835, 0.6055], ["O", 0.1636, 0.8308, 0.6071], ["O", 0.8366, 0.6843, 0.606], ["Ca", 0.1591, 0.4809, 0.9351], ["O", 0.2525, 0.4141, 0.7591], ["Ge", 0.049, 0.5838, 0.8717], ["Ca", 0.156, 0.1545, 0.9346], ["Ca", 0.5257, 0.3356, 0.9368], ["O", 0.0113, 0.7698, 0.9238], ["O", 0.7678, 0.074, 0.8476], ["Ca", 0.4405, 0.9336, 0.6932], ["Ge", 0.8309, 0.0124, 0.9516], ["O", 0.4115, 0.3939, 0.6545], ["O", 0.6437, 0.1462, 0.6796], ["O", 0.5079, 0.5192, 0.8951], ["O", 0.9956, 0.5255, 0.9629], ["O", 0.5427, 0.8747, 0.7275], ["O", 0.1468, 0.317, 0.9066], ["Ca", 0.5042, 0.3555, 0.6987], ["Ca", 0.0697, 0.9494, 0.8588], ["O", 0.1098, 0.8329, 0.7599], ["Ge", 0.3089, 0.3148, 0.6238], ["Ge", 0.7828, 0.9221, 0.8415], ["O", 0.911, 0.6399, 0.7221], ["O", 0.9122, 0.4116, 0.6978], ["O", 0.3472, 0.1024, 0.7397]]}, "structure_after_r2scan": {"lattice_angstrom": [[9.228, 5.328, 0.0], [-9.228, 5.328, 0.0], [0.0, 0.0, 47.979]], "sites_fractional": [["Si", 0.9996, 0.4979, 0.5728], ["Si", 0.1666, 0.8305, 0.5734], ["Si", 0.9986, 0.997, 0.5693], ["Si", 0.1664, 0.3342, 0.5668], ["Si", 0.3337, 0.6669, 0.5699], ["Si", 0.3338, 0.1651, 0.5712], ["Si", 0.4925, 0.493, 0.5701], ["Si", 0.6642, 0.8309, 0.5711], ["Si", 0.5031, 0.9957, 0.5711], ["Si", 0.6649, 0.3329, 0.5739], ["Si", 0.8338, 0.6666, 0.5725], ["Si", 0.836, 0.1661, 0.5715], ["C", 0.1664, 0.6658, 0.5585], ["C", 0.3348, 0.9988, 0.5596], ["C", 0.1673, 0.1649, 0.5573], ["C", 0.3321, 0.5003, 0.5567], ["C", 0.5002, 0.8312, 0.5569], ["C", 0.499, 0.3304, 0.558], ["C", 0.6633, 0.6628, 0.5591], ["C", 0.8317, 0.9979, 0.5581], ["C", 0.6689, 0.1672, 0.5597], ["C", 0.8319, 0.4985, 0.5594], ["C", 0.0008, 0.8322, 0.5584], ["C", 0.9982, 0.3311, 0.5574], ["Si", 0.1662, 0.6667, 0.5192], ["Si", 0.3335, 0.9997, 0.5194], ["Si", 0.1671, 0.1658, 0.5181], ["Si", 0.3333, 0.5006, 0.5178], ["Si", 0.4999, 0.8329, 0.5183], ["Si", 0.5004, 0.3327, 0.5189], ["Si", 0.6659, 0.6656, 0.5192], ["Si", 0.8325, 0.9995, 0.5186], ["Si", 0.6676, 0.1674, 0.5194], ["Si", 0.8328, 0.4996, 0.5198], ["Si", 0.0002, 0.8325, 0.519], ["Si", 0.9989, 0.333, 0.5184], ["C", 0.1667, 0.5, 0.5057], ["C", 0.3333, 0.8333, 0.5057], ["C", 0.1667, 1.0, 0.5057], ["C", 0.3333, 0.3333, 0.5057], ["C", 0.5, 0.6667, 0.5057], ["C", 0.5, 0.1667, 0.5057], ["C", 0.6667, 0.5, 0.5057], ["C", 0.8333, 0.8333, 0.5057], ["C", 0.6667, 1.0, 0.5057], ["C", 0.8333, 0.3333, 0.5057], ["C", 0.0, 0.6667, 0.5057], ["C", 0.0, 0.1667, 0.5057], ["Si", 0.1667, 0.5, 0.4662], ["Si", 0.3333, 0.8333, 0.4662], ["Si", 0.1667, 1.0, 0.4662], ["Si", 0.3333, 0.3333, 0.4662], ["Si", 0.5, 0.6667, 0.4662], ["Si", 0.5, 0.1667, 0.4662], ["Si", 0.6667, 0.5, 0.4662], ["Si", 0.8333, 0.8333, 0.4662], ["Si", 0.6667, 1.0, 0.4662], ["Si", 0.8333, 0.3333, 0.4662], ["Si", 0.0, 0.6667, 0.4662], ["Si", 0.0, 0.1667, 0.4662], ["C", 0.1667, 0.6667, 0.4531], ["C", 0.3333, 0.0, 0.4531], ["C", 0.1667, 0.1667, 0.4531], ["C", 0.3333, 0.5, 0.4531], ["C", 0.5, 0.8333, 0.4531], ["C", 0.5, 0.3333, 0.4531], ["C", 0.6667, 0.6667, 0.4531], ["C", 0.8333, 0.0, 0.4531], ["C", 0.6667, 0.1667, 0.4531], ["C", 0.8333, 0.5, 0.4531], ["C", 0.0, 0.8333, 0.4531], ["C", 0.0, 0.3333, 0.4531], ["Si", 0.1667, 0.6667, 0.4137], ["Si", 0.3333, 0.0, 0.4137], ["Si", 0.1667, 0.1667, 0.4137], ["Si", 0.3333, 0.5, 0.4137], ["Si", 0.5, 0.8333, 0.4137], ["Si", 0.5, 0.3333, 0.4137], ["Si", 0.6667, 0.6667, 0.4137], ["Si", 0.8333, 0.0, 0.4137], ["Si", 0.6667, 0.1667, 0.4137], ["Si", 0.8333, 0.5, 0.4137], ["Si", 0.0, 0.8333, 0.4137], ["Si", 0.0, 0.3333, 0.4137], ["C", 1.0, 0.5, 0.4007], ["C", 0.1667, 0.8333, 0.4007], ["C", 0.0, 0.0, 0.4007], ["C", 0.1667, 0.3333, 0.4007], ["C", 0.3333, 0.6667, 0.4007], ["C", 0.3333, 0.1667, 0.4007], ["C", 0.5, 0.5, 0.4007], ["C", 0.6667, 0.8333, 0.4007], ["C", 0.5, 1.0, 0.4007], ["C", 0.6667, 0.3333, 0.4007], ["C", 0.8333, 0.6667, 0.4007], ["C", 0.8333, 0.1667, 0.4007], ["Si", 1.0, 0.5, 0.3613], ["Si", 0.1667, 0.8333, 0.3613], ["Si", 0.0, 0.0, 0.3613], ["Si", 0.1667, 0.3333, 0.3613], ["Si", 0.3333, 0.6667, 0.3613], ["Si", 0.3333, 0.1667, 0.3613], ["Si", 0.5, 0.5, 0.3613], ["Si", 0.6667, 0.8333, 0.3613], ["Si", 0.5, 1.0, 0.3613], ["Si", 0.6667, 0.3333, 0.3613], ["Si", 0.8333, 0.6667, 0.3613], ["Si", 0.8333, 0.1667, 0.3613], ["C", 0.1667, 0.6667, 0.3481], ["C", 0.3333, 0.0, 0.3481], ["C", 0.1667, 0.1667, 0.3481], ["C", 0.3333, 0.5, 0.3481], ["C", 0.5, 0.8333, 0.3481], ["C", 0.5, 0.3333, 0.3481], ["C", 0.6667, 0.6667, 0.3481], ["C", 0.8333, 0.0, 0.3481], ["C", 0.6667, 0.1667, 0.3481], ["C", 0.8333, 0.5, 0.3481], ["C", 0.0, 0.8333, 0.3481], ["C", 0.0, 0.3333, 0.3481], ["H", 0.1667, 0.6667, 0.3258], ["H", 0.3333, 0.0, 0.3258], ["H", 0.1667, 0.1667, 0.3258], ["H", 0.3333, 0.5, 0.3258], ["H", 0.5, 0.8333, 0.3258], ["H", 0.5, 0.3333, 0.3258], ["H", 0.6667, 0.6667, 0.3258], ["H", 0.8333, 0.0, 0.3258], ["H", 0.6667, 0.1667, 0.3258], ["H", 0.8333, 0.5, 0.3258], ["H", 0.0, 0.8333, 0.3258], ["H", 0.0, 0.3333, 0.3258], ["Si", 0.9974, 0.5015, 0.9999], ["Si", 0.1683, 0.8362, 0.0014], ["Si", 0.9992, 0.0018, 0.0015], ["Si", 0.1643, 0.3309, 0.9987], ["Si", 0.3324, 0.6643, 0.0011], ["Si", 0.3341, 0.1686, 0.9981], ["Si", 0.5, 0.5007, 0.9979], ["Si", 0.6674, 0.835, 0.0006], ["Si", 0.5008, 0.0025, 0.0008], ["Si", 0.6709, 0.3399, 0.9993], ["Si", 0.8318, 0.6676, 0.0007], ["Si", 0.8328, 0.1694, 0.001], ["C", 0.166, 0.6666, 0.0132], ["C", 0.3348, 0.0029, 0.0133], ["C", 0.1672, 0.1669, 0.0129], ["C", 0.3328, 0.4988, 0.0123], ["C", 0.5001, 0.8339, 0.013], ["C", 0.5012, 0.3352, 0.012], ["C", 0.6655, 0.6683, 0.0127], ["C", 0.8322, 0.0016, 0.014], ["C", 0.6663, 0.1697, 0.0126], ["C", 0.8346, 0.5034, 0.0138], ["C", 0.0002, 0.8346, 0.0129], ["C", 0.9996, 0.3359, 0.0127], ["Si", 0.1661, 0.666, 0.0526], ["Si", 0.3338, 0.0012, 0.0525], ["Si", 0.1673, 0.1669, 0.0522], ["Si", 0.3333, 0.4993, 0.052], ["Si", 0.5001, 0.8331, 0.0526], ["Si", 0.5001, 0.3336, 0.0516], ["Si", 0.6659, 0.6665, 0.0523], ["Si", 0.833, 0.0002, 0.0529], ["Si", 0.6661, 0.1674, 0.0523], ["Si", 0.8334, 0.5003, 0.0527], ["Si", 0.0002, 0.8335, 0.0526], ["Si", 0.0001, 0.334, 0.0522], ["C", 0.1667, 0.5, 0.0655], ["C", 0.3333, 0.8333, 0.0655], ["C", 0.1667, 1.0, 0.0655], ["C", 0.3333, 0.3333, 0.0655], ["C", 0.5, 0.6667, 0.0655], ["C", 0.5, 0.1667, 0.0655], ["C", 0.6667, 0.5, 0.0655], ["C", 0.8333, 0.8333, 0.0655], ["C", 0.6667, 1.0, 0.0655], ["C", 0.8333, 0.3333, 0.0655], ["C", 0.0, 0.6667, 0.0655], ["C", 0.0, 0.1667, 0.0655], ["Si", 0.1667, 0.5, 0.105], ["Si", 0.3333, 0.8333, 0.105], ["Si", 0.1667, 1.0, 0.105], ["Si", 0.3333, 0.3333, 0.105], ["Si", 0.5, 0.6667, 0.105], ["Si", 0.5, 0.1667, 0.105], ["Si", 0.6667, 0.5, 0.105], ["Si", 0.8333, 0.8333, 0.105], ["Si", 0.6667, 1.0, 0.105], ["Si", 0.8333, 0.3333, 0.105], ["Si", 0.0, 0.6667, 0.105], ["Si", 0.0, 0.1667, 0.105], ["C", 0.1667, 0.6667, 0.1181], ["C", 0.3333, 0.0, 0.1181], ["C", 0.1667, 0.1667, 0.1181], ["C", 0.3333, 0.5, 0.1181], ["C", 0.5, 0.8333, 0.1181], ["C", 0.5, 0.3333, 0.1181], ["C", 0.6667, 0.6667, 0.1181], ["C", 0.8333, 0.0, 0.1181], ["C", 0.6667, 0.1667, 0.1181], ["C", 0.8333, 0.5, 0.1181], ["C", 0.0, 0.8333, 0.1181], ["C", 0.0, 0.3333, 0.1181], ["Si", 0.1667, 0.6667, 0.1574], ["Si", 0.3333, 0.0, 0.1574], ["Si", 0.1667, 0.1667, 0.1574], ["Si", 0.3333, 0.5, 0.1574], ["Si", 0.5, 0.8333, 0.1574], ["Si", 0.5, 0.3333, 0.1574], ["Si", 0.6667, 0.6667, 0.1574], ["Si", 0.8333, 0.0, 0.1574], ["Si", 0.6667, 0.1667, 0.1574], ["Si", 0.8333, 0.5, 0.1574], ["Si", 0.0, 0.8333, 0.1574], ["Si", 0.0, 0.3333, 0.1574], ["C", 1.0, 0.5, 0.1704], ["C", 0.1667, 0.8333, 0.1704], ["C", 0.0, 0.0, 0.1704], ["C", 0.1667, 0.3333, 0.1704], ["C", 0.3333, 0.6667, 0.1704], ["C", 0.3333, 0.1667, 0.1704], ["C", 0.5, 0.5, 0.1704], ["C", 0.6667, 0.8333, 0.1704], ["C", 0.5, 1.0, 0.1704], ["C", 0.6667, 0.3333, 0.1704], ["C", 0.8333, 0.6667, 0.1704], ["C", 0.8333, 0.1667, 0.1704], ["Si", 1.0, 0.5, 0.2099], ["Si", 0.1667, 0.8333, 0.2099], ["Si", 0.0, 0.0, 0.2099], ["Si", 0.1667, 0.3333, 0.2099], ["Si", 0.3333, 0.6667, 0.2099], ["Si", 0.3333, 0.1667, 0.2099], ["Si", 0.5, 0.5, 0.2099], ["Si", 0.6667, 0.8333, 0.2099], ["Si", 0.5, 1.0, 0.2099], ["Si", 0.6667, 0.3333, 0.2099], ["Si", 0.8333, 0.6667, 0.2099], ["Si", 0.8333, 0.1667, 0.2099], ["C", 0.1667, 0.6667, 0.2231], ["C", 0.3333, 0.0, 0.2231], ["C", 0.1667, 0.1667, 0.2231], ["C", 0.3333, 0.5, 0.2231], ["C", 0.5, 0.8333, 0.2231], ["C", 0.5, 0.3333, 0.2231], ["C", 0.6667, 0.6667, 0.2231], ["C", 0.8333, 0.0, 0.2231], ["C", 0.6667, 0.1667, 0.2231], ["C", 0.8333, 0.5, 0.2231], ["C", 0.0, 0.8333, 0.2231], ["C", 0.0, 0.3333, 0.2231], ["H", 0.1667, 0.6667, 0.2454], ["H", 0.3333, 0.0, 0.2454], ["H", 0.1667, 0.1667, 0.2454], ["H", 0.3333, 0.5, 0.2454], ["H", 0.5, 0.8333, 0.2454], ["H", 0.5, 0.3333, 0.2454], ["H", 0.6667, 0.6667, 0.2454], ["H", 0.8333, 0.0, 0.2454], ["H", 0.6667, 0.1667, 0.2454], ["H", 0.8333, 0.5, 0.2454], ["H", 0.0, 0.8333, 0.2454], ["H", 0.0, 0.3333, 0.2454], ["O", 0.8594, 0.6832, 0.8005], ["O", 0.1372, 0.2017, 0.6457], ["O", 0.1341, 0.0871, 0.7153], ["Ge", 0.095, 0.7057, 0.7307], ["Ca", 0.9607, 0.211, 0.8844], ["Ge", 0.9381, 0.582, 0.8107], ["O", 0.184, 0.6074, 0.7331], ["O", 0.9393, 0.9642, 0.8199], ["Ca", 0.1604, 0.6417, 0.6347], ["O", 0.0063, 0.4878, 0.6056], ["O", 0.8314, 0.8147, 0.8687], ["O", 0.6189, 0.3189, 0.7352], ["Ca", 0.3068, 0.8672, 0.7836], ["Ca", 0.958, 0.892, 0.7753], ["O", 0.841, 0.4202, 0.7918], ["O", 0.5057, 0.5066, 0.9642], ["O", 0.5156, 0.9797, 0.6048], ["Ge", 0.0735, 0.1591, 0.8202], ["O", 0.6218, 0.666, 0.7679], ["O", 0.3344, 0.1688, 0.9644], ["O", 0.0092, 0.2639, 0.8063], ["O", 0.126, 0.7415, 0.8734], ["O", 0.4598, 0.4674, 0.6042], ["O", 0.6809, 0.8485, 0.9651], ["Ca", 0.6602, 0.5261, 0.6323], ["O", 0.7649, 0.1507, 0.735], ["O", 0.1751, 0.9803, 0.9033], ["Ca", 0.3148, 0.4101, 0.869], ["Ca", 0.1973, 0.5075, 0.805], ["Ca", 0.002, 0.8394, 0.6355], ["O", 0.6452, 0.3263, 0.6077], ["O", 0.0004, 0.01, 0.6042], ["O", 0.6273, 0.7677, 0.8273], ["Ge", 0.8566, 0.5366, 0.9462], ["O", 0.1552, 0.3214, 0.9655], ["O", 0.8262, 0.1575, 0.9667], ["Ca", 0.1401, 0.4038, 0.7076], ["Ge", 0.5012, 0.807, 0.6241], ["Ca", 0.7242, 0.5199, 0.7653], ["O", 0.4121, 0.5093, 0.703], ["O", 0.6948, 0.3619, 0.9654], ["O", 0.9794, 0.9972, 0.9671], ["Ge", 0.2574, 0.0256, 0.712], ["Ge", 0.5131, 0.1942, 0.7603], ["Ca", 0.7716, 0.1859, 0.8047], ["O", 0.4112, 0.7269, 0.7873], ["O", 0.123, 0.1652, 0.8549], ["O", 0.8558, 0.9384, 0.7324], ["O", 0.8257, 0.6613, 0.9666], ["O", 0.3249, 0.395, 0.8187], ["O", 0.6981, 0.4602, 0.6756], ["O", 0.9167, 0.897, 0.6734], ["O", 0.2236, 0.5138, 0.6654], ["Ge", 0.3974, 0.5443, 0.6677], ["Ge", 0.5898, 0.7679, 0.792], ["O", 0.7306, 0.493, 0.9194], ["O", 0.7209, 0.9533, 0.7799], ["Ge", 0.9566, 0.0093, 0.7003], ["O", 0.3054, 0.8024, 0.9188], ["O", 0.3862, 0.1098, 0.6862], ["O", 0.3305, 0.6743, 0.966], ["O", 0.5412, 0.0879, 0.7836], ["Ge", 0.32, 0.3168, 0.7866], ["Ge", 0.1466, 0.8081, 0.9084], ["O", 0.8583, 0.1678, 0.6071], ["Ca", 0.6445, 0.6625, 0.9317], ["Ge", 0.8748, 0.534, 0.6864], ["Ge", 0.7124, 0.969, 0.743], ["Ca", 0.5283, 0.131, 0.6376], ["O", 0.2007, 0.8425, 0.705], ["O", 0.5366, 0.685, 0.6492], ["O", 0.1266, 0.6777, 0.8088], ["O", 0.8971, 0.523, 0.8473], ["Ge", 0.012, 0.1675, 0.6191], ["Ge", 0.8013, 0.2044, 0.6991], ["Ge", 0.3364, 0.8354, 0.9542], ["O", 0.3282, 0.1715, 0.6069], ["O", 0.1794, 0.1294, 0.7938], ["O", 0.9861, 0.4402, 0.8976], ["Ca", 0.7304, 0.5674, 0.8751], ["O", 0.4188, 0.8547, 0.6503], ["O", 0.4931, 0.9883, 0.9658], ["O", 0.3491, 0.6716, 0.6044], ["O", 0.9919, 0.6504, 0.6622], ["O", 0.1839, 0.8389, 0.967], ["O", 0.4844, 0.3186, 0.7811], ["O", 0.1691, 0.5034, 0.8524], ["O", 0.1677, 0.3268, 0.6023], ["Ca", 0.4133, 0.6218, 0.7431], ["O", 0.9493, 0.1704, 0.6941], ["O", 0.8699, 0.0277, 0.9174], ["O", 0.6576, 0.8347, 0.6054], ["O", 0.164, 0.8282, 0.607], ["O", 0.8342, 0.6797, 0.6059], ["Ca", 0.153, 0.4675, 0.9335], ["O", 0.2712, 0.3965, 0.7606], ["Ge", 0.0511, 0.5479, 0.8681], ["Ca", 0.15, 0.1386, 0.9344], ["Ca", 0.5081, 0.3362, 0.9358], ["O", 0.9892, 0.6873, 0.9242], ["O", 0.784, 0.0641, 0.849], ["Ca", 0.4529, 0.9202, 0.6928], ["Ge", 0.833, 0.0121, 0.9518], ["O", 0.4124, 0.387, 0.6544], ["O", 0.6594, 0.1181, 0.677], ["O", 0.5213, 0.5084, 0.8953], ["O", 0.9895, 0.5063, 0.9649], ["O", 0.5473, 0.8572, 0.7282], ["O", 0.1746, 0.3126, 0.9063], ["Ca", 0.4983, 0.3476, 0.699], ["Ca", 0.0732, 0.9302, 0.8602], ["O", 0.0994, 0.808, 0.7588], ["Ge", 0.3103, 0.312, 0.6233], ["Ge", 0.7855, 0.9046, 0.8438], ["O", 0.9085, 0.6142, 0.7207], ["O", 0.915, 0.3924, 0.6955], ["O", 0.3472, 0.0583, 0.7448]]}, "definitions": "The barrier for holes is the channel's valence edge less the insulator's, and that for electrons is the insulator's conduction edge less the channel's. By our own rule, the glass's valence edge passes over one filled level for every 20 anions, which in oxides usually puts it 0.2 to 0.7 eV under the highest, and with nitrogen can put it further. Its conduction edge passes over up to as many empty levels that are spread over fewer than ten atoms.", "run_times": ["r²SCAN and HSE06 on the channel's crystal (8 atoms): 8 s on 16 vCPUs (Intel Xeon).", "melt, quench and vibrations of the glass with PET-MAD, 6 runs (115 atoms): 1,063 to 2,208 s each on 4 vCPUs (AMD EPYC, Intel Xeon).", "r²SCAN relaxation of the glass in the DFT code, 6 runs (115 atoms): 209 to 1,863 s each on 16 vCPUs (Intel Xeon).", "levels of the glass in the DFT code, once with HSE06 and twice with dielectric-dependent PBE0, 6 runs (115 atoms): 537 to 1,108 s each on 16 vCPUs (Intel Xeon).", "melt and quench of the insulator on the channel with PET-MAD, 10 runs (285 atoms): 539 to 1,440 s each on 16 vCPUs (AMD EPYC, Intel Xeon).", "r²SCAN relaxation of the stack in the DFT code, 10 runs (381 atoms): 251 to 680 s each on 16 vCPUs (Intel Xeon)."]}